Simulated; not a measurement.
{"formula": "MnAu6Ga2", "space_group": "C2/c", "property": "electric field gradients and quadrupole couplings", "method": {"name": "r²SCAN", "program": "dft", "known_error": "These runs use the DFT code's usual PAW data, as the ground state did."}, "notes": ["The gradients are for atoms at rest. Vzz is the tensor's principal value of largest size. A coupling is the size of eQVzz/h, for the isotope's tabulated quadrupole moment Q (Stone, IAEA, INDC(NDS)-0833, 2021). A site's number counts its element's sites in the structure's order.", "Spin–orbit coupling is left out, which can move the gradients at and beside Au. In our tests it moved some heavy elements' by next to nothing, and Bi's in Bi₂Se₃ by over half.", "The gradients are those of the magnetic state, whose order, uneven filling of the orbitals or slight distortion can give a site a gradient or an asymmetry that the structure's symmetry forbids. Where it makes a site's atoms differ, the largest is given. An NQR line leaves out the hyperfine field of that order, which would split it.", "The remaining notes are on the crystal's structure and ground state.", "r²SCAN can give a metal moments that are too large, or that the real one lacks, and can choose the wrong order."], "caution": "Some of these results are doubtful; see the notes after them.", "values": {"sites": {"Mn": {"Vzz_1e21_V_per_m2": 1.7, "asymmetry": 0.94, "isotope": "55Mn", "quadrupole_coupling_size_MHz": 13.6, "highest_NQR_line_MHz": 3.62}, "Au1": {"Vzz_1e21_V_per_m2": 8.97, "asymmetry": 0.85, "Vzz_axis": "at 63° to its shortest bond (to Ga)", "isotope": "197Au", "quadrupole_coupling_size_MHz": 119, "highest_NQR_line_MHz": 66.1}, "Au2": {"Vzz_1e21_V_per_m2": 11.8, "asymmetry": 0.49, "Vzz_axis": "at 75° to its shortest bond (to Ga)", "isotope": "197Au", "quadrupole_coupling_size_MHz": 157, "highest_NQR_line_MHz": 81.3}, "Au3": {"Vzz_1e21_V_per_m2": 6.33, "asymmetry": 0.78, "Vzz_axis": "at 82° to its shortest bond (to Ga)", "isotope": "197Au", "quadrupole_coupling_size_MHz": 83.7, "highest_NQR_line_MHz": 45.9}, "Ga": {"Vzz_1e21_V_per_m2": -4.64, "asymmetry": 0.27, "isotope": "69Ga", "quadrupole_coupling_size_MHz": 19.2, "highest_NQR_line_MHz": 9.7}}}, "structure": {"cell": {"a": 16.234, "b": 9.197, "c": 4.283, "beta": 98.76}, "sites": [["Mn", "4e", 0, 0.1365, 0.25], ["Au", "8f", 0.0645, 0.3888, 0.5379], ["Au", "8f", 0.1061, 0.1045, 0.8047], ["Au", "8f", 0.246, 0.1052, 0.3557], ["Ga", "8f", 0.1599, 0.3373, 0.1039]], "relaxed_in": "r²SCAN", "starting_structure": "a calculated one from the Alexandria database"}, "ground_state": {"method": "r²SCAN", "program": "dft", "energy_above_hull_meV_per_atom": 68, "magnetic_order": "ferromagnetic", "kind_of_order_is_decided_in_this_method": false}, "notes_on_the_results": {"notes": ["At Au3, a coarser mesh of k-points changes the gradient by 5%.", "By Löwdin's projections in the DFT code, Au1's d orbitals hold 9.68 electrons, and dxy + dx²−y² − (dxz + dyz)/2 − dz² is −0.02, with z along the axis of Vzz; Au2's d orbitals hold 9.71 electrons, and dxy + dx²−y² − (dxz + dyz)/2 − dz² is −0.04, with z along the axis of Vzz; Au3's d orbitals hold 9.67 electrons, and dxy + dx²−y² − (dxz + dyz)/2 − dz² is −0.04, with z along the axis of Vzz. These counts move charge from anions to cations, so they compare only between sites with like neighbours, and to about 0.03 electron. A positive imbalance makes Vzz more positive, but uneven p orbitals, which aren't counted, often outweigh it.", "The gradient at Au1, Au2 and Au3 is less sure than the known error says. Those of linear gold(I) were 11 to 38% too small, and those of square-planar gold(III) up to 1.9 mm/s off, most of all where the measured one is near zero.", "At Mn and Ga, a coarser mesh of k-points may change the gradient by up to a quarter, or by 0.04 × 10²¹ V/m² where it is small.", "Where the asymmetry is near 1, Vzz's sign and axis say little.", "The remaining notes are on the crystal's structure and ground state.", "The magnetic order is undecided, since the lowest states are too close to rank with confidence."]}, "run_times": {"this_property": ["r²SCAN single point with electric field gradients (18 atoms, 640 k-points, spin-polarised): 3.4 min on 16 vCPUs (Intel Xeon).", "r²SCAN single point with electric field gradients on a coarser k-mesh as a check (18 atoms, 270 k-points, spin-polarised): 3.1 min on 16 vCPUs (Intel Xeon).", "r²SCAN single point (18 atoms, 324 k-points, spin-polarised): 3.0 min on 16 vCPUs (Intel Xeon).", "Together these used 2.5 vCPU-hours."]}}